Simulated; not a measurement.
{"formula": "PrB6", "space_group": "Pm-3m", "property": "relaxed structure and ground state", "method": {"name": "r²SCAN-L", "program": "VASP 6.6.1", "in_general": "The crystal is relaxed with density functional theory in VASP, a plane-wave PAW code, using r²SCAN-L, a meta-GGA functional that takes the density's Laplacian in place of the orbitals' kinetic energy, with spin. DFT starts from a learned potential's guess (PET-MAD or PET-OMat) where that lies near the starting structure, and from the starting structure too where the guess goes far. A few collinear magnetic orders are tried wherever a moment survives, and the relaxation keeps the starting symmetry unless such an order lowers it. All this is at 0 K, for perfectly ordered crystals, without zero-point energy, spin–orbit coupling, a Hubbard U or long-range dispersion forces. VASP gives the energies, forces and stresses, and our own optimiser moves the atoms and the cell, with the stress corrected for the finite cutoff. With moments it converges badly in VASP at these settings. In our tests on 16 small magnets a tenth of its runs failed, and only four crystals had a result after four or more hours on 16 CPUs. Four elements that it doesn't take here converged in it to energies that seem too low by over 0.1 eV per atom, and a compound could do the same.", "caveats": ["Holding 4f in the core can leave false steps in formation energy against La and Lu, which keep it in the valence. We haven't measured them in r²SCAN-L. A frozen 4f shell overstates the lanthanides' contraction. In our r²SCAN tests against measured cells, insulators' volumes were typically 2% too large with Pr or Nd and 1 to 2% too small with Dy to Tm, against 0.5% too large with Y, La or Lu.", "In our tests this functional took one or more elements, which it isn't run on, to energies that seem too low by over 0.1 eV per atom. A compound could do the same.", "Our PAW files hold the 4f electrons of Pr in the core, as those of a trivalent ion, so its 4f moments and levels are left out unless a method treats that shell by name."]}, "notes": ["Pr is calculated as trivalent, with its 4f electrons held in the core, so their moment and levels are left out.", "Holding 4f in the core can leave false steps in formation energy against La and Lu, which keep it in the valence. We haven't measured them in r²SCAN-L. A frozen 4f shell overstates the lanthanides' contraction. In our r²SCAN tests against measured cells, insulators' volumes were typically 2% too large with Pr or Nd and 1 to 2% too small with Dy to Tm, against 0.5% too large with Y, La or Lu."], "structure": {"cell": {"a": 4.139}, "sites": [["Pr", "1a", 0, 0, 0], ["B", "6f", 0.1997, 0.5, 0.5]], "relaxed_in": "r²SCAN-L", "starting_structure": "a measured one from the Crystallography Open Database", "before_relaxation": {"space_group": "Pm-3m", "cell": {"a": 4.121}, "sites": [["Pr", "1a", 0, 0, 0], ["B", "6f", 0.207, 0.5, 0.5]]}}, "values": {"volume_Å3_per_atom": 10.13, "density_g_per_cm3": 4.82, "formation_energy_eV_per_atom": -0.52, "band_gap_eV": 0.0, "magnetic_order_without_4f_moments": "none"}, "measured": ["Measured at an unlisted temperature: a = 4.121 Å (Wyckoff, The Structure of Crystals, supplement to the second edition, 1935; COD 5910067). Cells that old were often given in kX units, and so may be 0.2% too short. The relaxed volume is 1.3% larger. In the measured cell, the relaxed fractional coordinates put every atom within 0.03 Å of its measured place."], "notes_on_the_results": {"notes": ["Relaxed PrB₆: space group Pm-3m, 7 atoms in the primitive cell, 10.13 Å³ per atom, 4.82 g/cm³", "Neighbours: Pr has 24 B at 3.04 Å. B has 5 B (1 at 1.65 and 4 at 1.76 Å) and 4 Pr at 3.04 Å.", "Formation energy: −0.520 eV per atom, from double hcp Pr (space group P6_3/mmc) and α-rhombohedral B (space group R-3m).", "Magnetism: no moments survive from a start with parallel spins. Pr's 4f moment is left out, since its 4f electrons are held in the core.", "Band gap (r²SCAN-L): none, so it is a metal. The density of states at the Fermi level, averaged over about 0.1 eV, is 0.11 per eV per atom."]}, "run_times": {"this_calculation": ["VASP, r²SCAN-L single point, 2 runs (7 atoms): 21 s (5×5×5 k-mesh, spin-polarised, light settings) and 41 s (686 k-points) on 4 vCPUs.", "The learned potential PET-OMat, finite-difference Hessian to precondition DFT's relaxation (7 atoms): 9 s on 4 vCPUs (AMD EPYC).", "VASP, r²SCAN-L relaxation (7 atoms, 7×7×7 k-mesh, 3 steps): 67 s on 4 vCPUs (AMD EPYC).", "VASP, r²SCAN-L single point with band energies (7 atoms, 686 k-points, bands at 78 k-points): 59 s on 4 vCPUs (Intel Xeon).", "Together these used 13 vCPU-minutes."]}}